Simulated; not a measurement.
{"formula": "Sr6Y3Cu8FeO22", "space_group": "P2/m", "property": "relaxed structure and formation energy", "method": {"name": "r²SCAN+U (U = 2.5 eV on Fe)", "program": "dft", "known_error": "On oxides and halides with a U in our tests, it missed measured formation enthalpies by 0.03 eV per atom and volumes by 1% on average. Its competing phases and elements may have used any of our builds. Put on one zero, their energies agreed within 0.13 meV per atom in nine of ten, but about one magnetic run in fifty ended in another state."}, "notes": ["A learned potential took the relaxation's first steps, and DFT finished it. No distortion of lower symmetry was looked for, except any that an order of spins or orbitals brings, so the crystal may be unstable against one.", "The hull is built from a list of measured and predicted phases of these elements, in the same method. Most of those were relaxed by a learned potential and then loosely by DFT, which in a few left the potential's cell as it was.", "The energies of the metals with a U, and of O₂, F₂ and Cl₂, each have a shift that is fitted to measured formation enthalpies.", "The states at the Fermi level are averaged over about 0.1 eV.", "A label such as Sr1 counts that element's sites, in the structure's order.", "Our list of phases has no other structure of this formula, so none was compared.", "The relaxed crystal is itself among the listed phases, one from the Materials Project.", "r²SCAN+U can choose the wrong magnetic order, or give one to a crystal that really has none."], "caution": "Some of these results are doubtful; see the notes after them.", "values": {"formation_energy_eV_per_atom": -2.185, "energy_above_hull_meV_per_atom": 21, "band_gap_eV": 0.0, "states_at_fermi_level_per_eV_per_atom": 0.07, "unenhanced_sommerfeld_coefficient_mJ_per_K2_per_mol_of_atoms": 0.16, "density_g_per_cm3": 5.82, "volume_Å3_per_atom": 12.19, "magnetic_order": "antiferromagnetic", "kind_of_order_is_decided_in_this_method": true, "net_moment_μB_per_formula_unit": 0.0, "dimensions_of_bonding": 3, "is_polar": false, "nearest_neighbours_Å": {"Cu–O": 1.82, "Fe–O": 1.87, "Y–O": 2.36, "Sr–O": 2.66}, "neighbours": {"Sr1 and Sr2": "11 O at 2.66 to 3.02 Å", "Sr3": "10 O at 2.66 to 2.89 Å", "Y1 and Y2": "8 O at 2.36 to 2.41 Å [YO₈ cube]", "Cu1, Cu2 and Cu4": "5 O at 1.89 to 2.13 Å [CuO₅ square pyramid]", "Cu3": "4 O (1 at 1.82, 2 at 1.84 and 1 at 1.87 Å) [CuO₄ square]", "Fe": "6 O (2 at 1.87, 2 at 1.89 and 2 at 2.06 Å) [FeO₆ octahedron, uneven bonds]", "O1": "2 Fe at 1.87 Å (180° apart) and 4 Sr (2 at 2.72 and 2 at 2.73 Å)", "O2": "2 Cu at 1.87 Å (180° apart) and 4 Sr at 2.79 Å", "O3, O4, O5, O6, O10 and O11": "2 Cu at 1.89 to 1.96 Å (160 to 166° apart), 2 Y at 2.36 to 2.41 Å and 2 Sr at 2.86 to 3.02 Å", "O7": "1 Fe at 1.89 Å, 1 Cu at 2.06 Å (Fe–O–Cu 180°) and 4 Sr at 2.66 Å", "O8": "1 Cu at 1.82 Å, 1 Fe at 2.06 Å (Cu–O–Fe 180°) and 4 Sr (2 at 2.71 and 2 at 2.72 Å)", "O9 and O12": "2 Cu (1 at 1.84 and 1 at 2.10 to 2.13 Å) (180° apart) and 4 Sr at 2.66 to 2.73 Å"}, "shortest_distances_of_other_pairs_Å": {"Y–Cu": 3.17, "Sr–Cu": 3.27, "Sr–Fe": 3.3, "Cu–Cu": 3.42, "Sr–Y": 3.62, "Sr–Sr": 3.74, "Y–Y": 3.74, "Fe–Fe": 3.74, "Cu–Fe": 3.89}, "lowest_mixture_of_other_formulas": [{"formula": "YCu2O4", "space_group": "C2/c", "share_of_atoms": 0.385, "formation_energy_eV_per_atom": -1.995, "structure_is_from": "the Materials Project"}, {"formula": "Sr2CuO3", "space_group": "Immm", "share_of_atoms": 0.27, "formation_energy_eV_per_atom": -2.391, "structure_is_from": "the Materials Project"}, {"formula": "SrCu2O4", "space_group": "I4_1/a", "share_of_atoms": 0.158, "formation_energy_eV_per_atom": -1.552, "structure_is_by_analogy": true}, {"formula": "Sr3Fe2O6", "space_group": "I4/mmm", "share_of_atoms": 0.138, "formation_energy_eV_per_atom": -2.55, "structure_is_from": "the Materials Project"}, {"formula": "Y2O3", "space_group": "Ia-3", "share_of_atoms": 0.05, "formation_energy_eV_per_atom": -3.96, "structure_is_from": "the Materials Project"}], "energy_above_that_mixture_meV_per_atom": 21}, "structure": {"cell": {"a": 11.508, "b": 3.736, "c": 11.968, "beta": 108.69}, "sites": [["Sr", "2m", 0.1069, 0, 0.3268], ["Sr", "2m", 0.2217, 0, 0.6731], ["Sr", "2m", 0.4383, 0, 0.3169], ["Y", "1a", 0, 0, 0], ["Y", "2m", 0.333, 0, 0.9973], ["Cu", "2n", 0.1158, 0.5, 0.8485], ["Cu", "2n", 0.2167, 0.5, 0.1502], ["Cu", "2n", 0.3379, 0.5, 0.5003], ["Cu", "2n", 0.4498, 0.5, 0.8479], ["Fe", "1f", 0, 0.5, 0.5], ["O", "1c", 0, 0, 0.5], ["O", "1h", 0.5, 0.5, 0.5], ["O", "2m", 0.125, 0, 0.8769], ["O", "2m", 0.21, 0, 0.1269], ["O", "2m", 0.4601, 0, 0.875], ["O", "2n", 0.0449, 0.5, 0.1277], ["O", "2n", 0.0548, 0.5, 0.6666], ["O", "2n", 0.1796, 0.5, 0.5008], ["O", "2n", 0.2816, 0.5, 0.3378], ["O", "2n", 0.2904, 0.5, 0.8695], ["O", "2n", 0.3734, 0.5, 0.1258], ["O", "2n", 0.3908, 0.5, 0.6629]], "relaxed_in": "r²SCAN+U (U = 2.5 eV on Fe)", "before_relaxation": {"source": "a calculated one from the Materials Project", "space_group": "P2/m", "cell": {"a": 11.651, "b": 3.773, "c": 12.163, "beta": 108.62}, "sites": [["Sr", "2m", 0.1058, 0, 0.3277], ["Sr", "2m", 0.2205, 0, 0.6721], ["Sr", "2m", 0.4398, 0, 0.3196], ["Y", "1a", 0, 0, 0], ["Y", "2m", 0.3334, 0, 0.9993], ["Cu", "2n", 0.1158, 0.5, 0.848], ["Cu", "2n", 0.2177, 0.5, 0.1539], ["Cu", "2n", 0.3367, 0.5, 0.5], ["Cu", "2n", 0.4486, 0.5, 0.8461], ["Fe", "1f", 0, 0.5, 0.5], ["O", "1c", 0, 0, 0.5], ["O", "1h", 0.5, 0.5, 0.5], ["O", "2m", 0.1262, 0, 0.8785], ["O", "2m", 0.2086, 0, 0.1233], ["O", "2m", 0.4597, 0, 0.8768], ["O", "2n", 0.0429, 0.5, 0.1268], ["O", "2n", 0.0562, 0.5, 0.6686], ["O", "2n", 0.1771, 0.5, 0.5], ["O", "2n", 0.2806, 0.5, 0.3365], ["O", "2n", 0.2917, 0.5, 0.8733], ["O", "2n", 0.376, 0.5, 0.1281], ["O", "2n", 0.3895, 0.5, 0.6635]]}}, "notes_on_the_results": {"notes": ["Through their 11 O, Sr1 and Sr2 each share faces with 5 Sr, 1 Y, 4 Cu and 2 Fe, edges with 2 Cu, and corners with 7 Sr and 4 Y. Through its 10 O, Sr3 shares faces with 4 Sr, 1 Y and 4 Cu, edges with 1 Sr and 4 Cu, and corners with 6 Sr and 4 Y. Through its 8 O, each Y shares faces with 2 Sr, edges with 4 Y and 8 Cu, and corners with 8 Sr. Through its 5 O, Cu1 shares faces with 4 Sr, edges with 4 Y, and corners with 4 Cu (Cu–O–Cu 160 to 166°) and 1 Fe. Through their 5 O, Cu2 and Cu4 each share faces with 4 Sr, edges with 4 Y, and corners with 5 Cu (Cu–O–Cu 161 to 180°). Through its 4 O, Cu3 shares edges with 8 Sr, and corners with 3 Cu (Cu–O–Cu 180°) and 1 Fe. Through its 6 O, Fe shares faces with 8 Sr, and corners with 4 Cu and 2 Fe (Fe–O–Fe 180°).", "The formation energy is relative to fcc Sr (ferromagnetic in r²SCAN, unlike the real metal; the moments lower that metal by about 8 meV per Sr atom), hcp Y (ferromagnetic in r²SCAN, unlike the real metal; the moments lower that metal by about 40 meV per Y atom), fcc Cu, Fe's fitted energy and O₂'s fitted energy.", "Occupations of the d shells' natural orbitals, out of 1 for each spin, with U = 2.5 eV on Fe: Fe, majority 1.00, 0.99 × 2, 0.95, 0.80 and minority 0.37, 0.26, 0.17, 0.16, 0.15.", "The electrons with a U may settle in several states, and this is the lowest that a search found in this cell.", "The crystal comes out as a metal with its U, which suits insulators: a U favours moments, and an order of charges or orbitals that would open a gap can be missed."]}, "run_times": {"relaxation_and_ground_state": ["The learned potential PET-OMat, first guess at the structure, which DFT may not use (40 atoms): 10 s on 4 vCPUs (AMD EPYC).", "r²SCAN+U single point, 9 runs (spin-polarised): from 42 s (40 atoms, 56 k-points, light settings) to 45 min (80 atoms, 30 k-points, light settings) on 16 vCPUs, summing to 1.8 h.", "r²SCAN+U single point, 2 runs (80 atoms, 36 k-points, spin-polarised, light settings): 11 min each on 32 vCPUs (Intel Xeon).", "r²SCAN+U search for the lowest filling of the orbitals (40 atoms, 8 k-points, spin-polarised, light settings): 1.9 min on 4 vCPUs (Intel Xeon).", "r²SCAN+U search for the lowest filling of the orbitals (80 atoms, 6 k-points, spin-polarised, light settings): 14 min on 16 vCPUs (Intel Xeon).", "r²SCAN+U single point, 23 runs: from 23 s (40 atoms, 56 k-points, light settings) to 4.7 min (40 atoms, 72 k-points, spin-polarised, light settings) on 16 vCPUs (Intel Xeon), summing to 44 min.", "r²SCAN+U relaxation, 2 runs (spin-polarised): 5.1 min (80 atoms, 48 k-points, 6 steps) and 9.2 min (40 atoms, 84 k-points, 7 steps) on 16 vCPUs (Intel Xeon).", "r²SCAN+U single point, with its SCF unconverged, 3 runs (80 atoms, spin-polarised, light settings): from 7.0 min (36 k-points) to 19 min (30 k-points) on 16 vCPUs (Intel Xeon), summing to 35 min.", "r²SCAN+U single point with band energies (80 atoms, 120 k-points, bands at 100 k-points, spin-polarised): 12 min on 16 vCPUs (Intel Xeon).", "Together these used 73 vCPU-hours."]}}